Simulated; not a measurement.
{"series": "Permittivity and gap: perovskite SrZrO₃ with 1 M for Zr and 1 F for O in 8 formula units, in the lowest arrangement found, stress-free", "what_changes": "M", "about": "These values are gathered from the members' own records, and the series may have further members that aren't given here. A pair of members is compared in the methods that have both. The methods disagree on it if two put it in opposite orders, each by more than any stated margin, and it's otherwise too close to tell if one is within that margin. Signs are counted likewise. A percentage is null where the mean size is within the margin. Agreement between methods doesn't show that they're right.", "quantities": [{"quantity": "1000 over the mean static permittivity", "methods_and_checks": ["DFT in VASP at 0 K, in small ordered cells, from structures that the learned potential PET-MAD proposed. Each functional has its own relaxations. A ferroelectric cell's permittivity is that of one frozen domain. So a dopant or strain that makes it more polar can lower it here, and yet raise it at room temperature, by bringing the Curie point nearer. No such permittivity has a check against measurements. Of the checks against measurements that bear on such cells, r²SCAN+rVV10 passed 2 and missed 1, as the members' records say. It missed the check of changes with doping and alloying. A doped cell is one arrangement in one shape of cell, either of which can decide the sign of a change."], "members": [{"member": "Al", "note": "By formal charges, its ions' shifts give a polarisation in µC/cm² of 2.6 in r²SCAN+rVV10, 2.8 in PBEsol and 2.9 in the LDA. Its own record lists a doubt.", "r²SCAN+rVV10": 29.9, "PBEsol": 28.4, "LDA": 31.8}, {"member": "Ga", "note": "By formal charges, its ions' shifts give a polarisation in µC/cm² of 1.5 in r²SCAN+rVV10, 1.4 in PBEsol and 1.6 in the LDA. Its own record lists a doubt.", "r²SCAN+rVV10": 32.1, "PBEsol": 29.8, "LDA": 33.1}, {"member": "In", "note": "By formal charges, its ions' shifts give a polarisation in µC/cm² of 1.5 in r²SCAN+rVV10, 1.5 in PBEsol and 1.5 in the LDA. Its own record lists a doubt.", "r²SCAN+rVV10": 34.0, "PBEsol": 31.6, "LDA": 35.5}, {"member": "Sc", "note": "By formal charges, its ions' shifts give a polarisation in µC/cm² of 1.7 in r²SCAN+rVV10, 1.7 in PBEsol and 1.7 in the LDA. Its own record lists a doubt.", "r²SCAN+rVV10": 32.7, "PBEsol": 30.4, "LDA": 34.0}, {"member": "Y", "note": "By formal charges, its ions' shifts give a polarisation in µC/cm² of 1.4 in r²SCAN+rVV10, 1.4 in PBEsol and 1.4 in the LDA. Its own record lists a doubt.", "r²SCAN+rVV10": 31.2, "PBEsol": 28.9, "LDA": 32.6}], "agreement": {"margin": 0.5, "all methods": {"on_each_member's_sign": {"agree": 5, "disagree": 0}, "on_each_pair's_order": {"agree": 8, "disagree": 0, "too_close_to_tell": 2}}, "PBEsol against r²SCAN+rVV10": {"on_each_member's_sign": {"agree": 5, "disagree": 0}, "on_each_pair's_order": {"agree": 9, "disagree": 0, "too_close_to_tell": 1}, "mean_difference": -2.16, "mean_absolute_difference_as_percent_of_the_mean_size": 6.8, "mean_absolute_difference_in_changes_between_members_as_percent_of_their_mean_size": 18.6}, "LDA against r²SCAN+rVV10": {"on_each_member's_sign": {"agree": 5, "disagree": 0}, "on_each_pair's_order": {"agree": 9, "disagree": 0, "too_close_to_tell": 1}, "mean_difference": 1.42, "mean_absolute_difference_as_percent_of_the_mean_size": 4.4, "mean_absolute_difference_in_changes_between_members_as_percent_of_their_mean_size": 20.6}}}, {"quantity": "the permittivity between fields of ±1 MV/cm along the most polarisable axis", "methods_and_checks": ["DFT in VASP at 0 K, in small ordered cells, from structures that the learned potential PET-MAD proposed. Each functional has its own relaxations. For such cells it has no check against measurements. A doped cell is one arrangement in one shape of cell, either of which can decide the sign of a change."], "members": [{"member": "Al", "note": "Its own record lists a doubt.", "r²SCAN+rVV10": 36.6, "PBEsol": 39.7, "LDA": 35.2}, {"member": "Ga", "note": "Its own record lists a doubt.", "r²SCAN+rVV10": 34.3, "PBEsol": 38.0, "LDA": 33.9}, {"member": "In", "note": "Its own record lists a doubt.", "r²SCAN+rVV10": 32.5, "PBEsol": 35.8, "LDA": 31.9}, {"member": "Sc", "note": "Its own record lists a doubt.", "r²SCAN+rVV10": 32.2, "PBEsol": 35.6, "LDA": 31.8}, {"member": "Y", "note": "Its own record lists a doubt.", "r²SCAN+rVV10": 35.6, "PBEsol": 39.5, "LDA": 34.8}], "agreement": {"margin": 1.1, "all methods": {"on_each_member's_sign": {"agree": 5, "disagree": 0}, "on_each_pair's_order": {"agree": 7, "disagree": 0, "too_close_to_tell": 3}}, "PBEsol against r²SCAN+rVV10": {"on_each_member's_sign": {"agree": 5, "disagree": 0}, "on_each_pair's_order": {"agree": 8, "disagree": 0, "too_close_to_tell": 2}, "mean_difference": 3.48, "mean_absolute_difference_as_percent_of_the_mean_size": 10.2, "mean_absolute_difference_in_changes_between_members_as_percent_of_their_mean_size": 16.8}, "LDA against r²SCAN+rVV10": {"on_each_member's_sign": {"agree": 5, "disagree": 0}, "on_each_pair's_order": {"agree": 7, "disagree": 0, "too_close_to_tell": 3}, "mean_difference": -0.72, "mean_absolute_difference_as_percent_of_the_mean_size": 2.1, "mean_absolute_difference_in_changes_between_members_as_percent_of_their_mean_size": 20.2}}}, {"quantity": "the gap, in eV", "methods_and_checks": ["DFT in VASP at 0 K, in small ordered cells, from structures that the learned potential PET-MAD proposed. Each functional has its own relaxations, but for the hybrids and any G₀W₀, which are on the r²SCAN+rVV10 structures. Of the checks against measurements that bear on such cells, HSE06 passed 1 and missed none, as the members' records say. A doped cell is one arrangement in one shape of cell, either of which can decide the sign of a change."], "members": [{"member": "Al", "note": "Its own record lists a doubt.", "r²SCAN+rVV10": 4.11, "PBEsol": 3.62, "LDA": 3.67, "HSE06": 5.17, "dielectric-dependent hybrid": 5.68}, {"member": "Ga", "note": "Its own record lists a doubt.", "r²SCAN+rVV10": 4.25, "PBEsol": 3.73, "LDA": 3.79, "HSE06": 5.32, "dielectric-dependent hybrid": 5.81}, {"member": "In", "note": "Its own record lists a doubt.", "r²SCAN+rVV10": 4.08, "PBEsol": 3.56, "LDA": 3.55, "HSE06": 5.12, "dielectric-dependent hybrid": 5.62}, {"member": "Sc", "note": "Its own record lists a doubt.", "r²SCAN+rVV10": 4.24, "PBEsol": 3.72, "LDA": 3.73, "HSE06": 5.32, "dielectric-dependent hybrid": 5.79}, {"member": "Y", "note": "Its own record lists a doubt.", "r²SCAN+rVV10": 4.12, "PBEsol": 3.56, "LDA": 3.55, "HSE06": 5.24, "dielectric-dependent hybrid": 5.73}], "agreement": {"margin": 0.02, "all methods": {"on_each_member's_sign": {"agree": 5, "disagree": 0}, "on_each_pair's_order": {"agree": 7, "disagree": 1, "too_close_to_tell": 2}}, "PBEsol against r²SCAN+rVV10": {"on_each_member's_sign": {"agree": 5, "disagree": 0}, "on_each_pair's_order": {"agree": 7, "disagree": 0, "too_close_to_tell": 3}, "mean_difference": -0.522, "mean_absolute_difference_as_percent_of_the_mean_size": 12.5, "mean_absolute_difference_in_changes_between_members_as_percent_of_their_mean_size": 29.8}, "LDA against r²SCAN+rVV10": {"on_each_member's_sign": {"agree": 5, "disagree": 0}, "on_each_pair's_order": {"agree": 7, "disagree": 0, "too_close_to_tell": 3}, "mean_difference": -0.502, "mean_absolute_difference_as_percent_of_the_mean_size": 12.1, "mean_absolute_difference_in_changes_between_members_as_percent_of_their_mean_size": 70.2}, "HSE06 against r²SCAN+rVV10": {"on_each_member's_sign": {"agree": 5, "disagree": 0}, "on_each_pair's_order": {"agree": 8, "disagree": 0, "too_close_to_tell": 2}, "mean_difference": 1.07, "mean_absolute_difference_as_percent_of_the_mean_size": 25.8, "mean_absolute_difference_in_changes_between_members_as_percent_of_their_mean_size": 38.3}, "dielectric-dependent hybrid against r²SCAN+rVV10": {"on_each_member's_sign": {"agree": 5, "disagree": 0}, "on_each_pair's_order": {"agree": 8, "disagree": 0, "too_close_to_tell": 2}, "mean_difference": 1.57, "mean_absolute_difference_as_percent_of_the_mean_size": 37.6, "mean_absolute_difference_in_changes_between_members_as_percent_of_their_mean_size": 34.0}}}]}